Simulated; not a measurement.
{"formula": "RbAlSiO4", "space_group": "Pna2_1", "property": "point defect", "of": {"defect": "Rb vacancy"}, "method": {"name": "r²SCAN supercell at one k-point, searched from several starting structures in PBEsol, corrected for its size, and set against HSE06's band edges", "program": "VASP 6.6.1, with our DFT code for the band edges and the permittivity, and pydefect 0.10.1 for the correction", "known_error": "This sort of defect wasn't checked systematically, but donors' levels deeper than 0.1 eV were 0.4 eV from measured ones on average, and anion vacancies' 0.6 eV, and localised holes were up to 0.8 eV too deep; formation energies were 0.5 eV off for Schottky and Frenkel pairs, nearly all in halides, and a like calculation of neutral oxygen vacancies was 0.8 eV off."}, "notes": ["Charges from +1 to −1 were calculated, in a supercell of 56 atoms whose images lie 10.2 Å apart. There, at one mean-value k-point, away from Γ, VASP relaxed six defect structures with PBEsol, and then, with r²SCAN, the best at each charge that the defect held. A relaxation stops, often at its first step in the second functional, once it is predicted to gain under 4 meV more in the first or 8 meV in the second, and that gain is counted. One that runs out of steps may have up to 50 meV left. The size correction (after Kumagai and Oba) uses a static permittivity of 6.5 to 7.7 by axis.", "The remaining notes are on the crystal's structure and ground state.", "The gap in r²SCAN is typically 20 to 30% too narrow, by our tests."], "caution": "Some of these results are doubtful; see the notes after them.", "values": {"host_band_gap_eV": 6.25, "stable_charges": [0, -1], "further_charges_may_be_stable": true, "transition_levels": [{"charges": "0/-1", "above_valence_band_eV": 1.52, "below_conduction_band_eV": 4.73, "kind": "hole localised at the defect"}], "formation_energy_with_fermi_level_at_valence_band_top_eV": {"0": 1.97, "-1": 3.49}, "formation_energy_with_fermi_level_in_mid_gap_eV": 0.37, "growth_for_these_energies": {"favours_the_defect": "most", "chemical_potentials_from_elements_at_0_K_eV": {"Rb": -3.1}, "in_equilibrium_with": ["O₂ gas at 1000 K and 1 bar", "solid Al₂O₃ from the Materials Project", "solid RbAlSi₂O₆ (structure by analogy)"]}, "opposite_growth": {"chemical_potentials_from_elements_at_0_K_eV": {"Rb": -0.03}, "in_equilibrium_with": ["solid RbAlO₂ from OQMD", "solid RbSi from the Materials Project", "solid Rb₂SiO₃ from the Materials Project"], "adds_to_formation_energy_eV": 3.07}, "unpaired_electrons": {"0": 1, "-1": 0}, "capture_of_a_carrier": {"charge_before": 0, "captures": "electron", "zero_phonon_line_eV": 4.73, "relaxation_energy_eV": 1.38, "mean_phonon_energy_meV": 81, "huang_rhys_factor": 17.2, "classical_barrier_to_nonradiative_capture_eV": 2.02, "emission_peak_if_radiative_eV": 3.35, "emission_width_at_300_K_eV": 0.82}}, "structure": {"cell": {"a": 8.756, "b": 9.209, "c": 5.324}, "sites": [["Rb", "4a", 0.0011, 0.2065, 0], ["Al", "4a", 0.1875, 0.5832, 0.0196], ["Si", "4a", 0.1934, 0.416, 0.52], ["O", "4a", 0.0097, 0.415, 0.5184], ["O", "4a", 0.2423, 0.9595, 0.743], ["O", "4a", 0.2429, 0.0337, 0.2237], ["O", "4a", 0.2476, 0.7564, 0.1024]], "relaxed_in": "r²SCAN", "starting_structure": "a calculated one from the Materials Project"}, "ground_state": {"method": "r²SCAN", "program": "our DFT code", "energy_above_hull_meV_per_atom": 0, "magnetic_order": "none"}, "notes_on_the_results": {"notes": ["Aligned by the mean electrostatic potential, HSE06's valence-band top lies 0.83 eV below r²SCAN's, and its conduction-band bottom 0.22 eV above r²SCAN's, whose gap is 5.20 eV with the supercell's settings. Unless it is said below, a deep level stays put while those edges move, so its depth changes by that edge's shift.", "At the level (0/−1) the hole is localised on a single O (one with 1 Al, 1 Rb and 1 Si neighbours). Its energy is taken from the orbital that it empties, in the distorted cell with that orbital filled, since r²SCAN would spread it out, and moves with the valence-band top from r²SCAN to HSE06. It isn't known whether the defect can turn positive, since no starting structure put a second hole into the first one's distortion.", "At a charge of −1, its 11 nearest O (at first 2.90 to 3.50 Å away) move about 0.05 Å outwards. At a charge of 0 the defect has the localised hole. 66% of its orbital is on one O, with 21% on another O nearby. The first O's bond to Si, of 1.61 Å, lengthens by 0.06 Å, its bond to Al, of 1.73 Å, lengthens by 0.10 Å, and its bond to Rb, of 3.04 Å, lengthens by 0.16 Å.", "At a charge of 0 the defect can capture an electron from the conduction-band bottom, which frees 4.73 eV. The atoms then move, by 3.5 amu^½ Å in mass-weighted distance, and give 1.38 eV to phonons, so the emission peaks at 3.35 eV. Of that relaxation, 0.51 eV is the correction for the cell's size, mostly for the ions' polarisation beyond it. The motion and its forces are only those within the cell. By the forces that set off that motion, the phonons' mean energy is 81 meV, and so the Huang–Rhys factor is 17. That makes the band 0.79 eV wide at half its height in the cold, and 0.82 eV at 300 K. The two states' parabolas cross 2.0 eV up, which is the classical barrier to capture without light. Any error in HSE06's gap passes into these energies. Stiff modes rule the phonons' mean energy, so the Huang–Rhys factor is a lower bound. In our tests in GaN, this method's emission peaks were 0.15 to 0.9 eV too low.", "By this method a hole also traps itself in the perfect crystal, by 1.07 eV, so no more than the rest of its depth binds it to the defect.", "O₂ is taken as no richer than at 1000 K and 1 bar, and all else is at 0 K. With the Fermi level less than 2.76 eV below the conduction-band bottom its energy is below zero, so it would form until it had pushed the Fermi level back.", "HSE06 often makes so wide a gap too narrow, by a few tenths of an eV or, in the widest, by over 2 eV, so levels may lie further from one edge or both than is given, and one just inside the true gap may be missed. The edges' error also passes into the formation energies of charged states, and of those with a shallow or localised carrier."]}, "run_times": {"this_property": ["Our DFT code, r²SCAN single point (28 atoms, 24 k-points): 16 s on 4 vCPUs (AMD EPYC).", "Our DFT code, HSE06 single point with band energies (28 atoms, 18 k-points, bands at 1 k-point): 2.0 min on 16 vCPUs (AMD EPYC).", "Our DFT code, r²SCAN single point with band energies (28 atoms, 54 k-points, bands at 4 k-points): 26 s on 4 vCPUs (AMD EPYC).", "Our DFT code, r²SCAN DFPT Γ-point phonons, permittivity and Born charges with their ground state (28 atoms, 24 k-points, further k-points of its own for the field's response): 70 s on 16 vCPUs (AMD EPYC).", "pydefect, finite-size charge corrections, 15 runs: 2 s each on 4 vCPUs (Intel Xeon), summing to 30 s.", "Its runs, timed or not, include those on the perfect crystal, and any on an element, but not those behind its hull of competing phases."]}}